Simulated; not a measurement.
{"material": "amorphous SiO₂/largely crystalline HfO₂ with an oxide layer of 75% Al and 25% Ho", "family": "dipole layers between amorphous silica and largely crystalline hafnia", "design": {"dopant": "Al", "codopant": "Ho", "share": 25}, "added_cations_1e14_per_cm2": {"Al": 5.44, "Ho": 1.81}, "method": "Learned potentials made this structure. NEP89 quenched the two films, and PET-MAD relaxed them, and then, with every mass set to 25 u, melted the middle of the stack at 5000 K, held it at 3200 K for 4.5 ps, cooled it to 1400 K in 9 ps and then to 100 K, and relaxed it. r²SCAN in our DFT code at 500 eV (PAW, Γ point, dipole correction) then relaxed it for up to 12 steps, towards 0.12 eV/Å. Atoms tagged 0 stayed where the potentials put them, and those tagged 2 moved as one body. The undoped stacks' and crystalline oxides' values were calculated beforehand in our DFT code, with the same PAW files. A threshold shift is the vacuum step of a blank, which is the same stack with a layer of HfO₂, less this stack's. The learned potential is poor for open 4f shells, so it melted Y in place of Ho, and only the DFT relaxation tells the two apart. There Ho is trivalent, with its 4f electrons held in the core, so their levels are left out of the gap.", "check_against_measurements": "This method missed its check: for six elements, differences between mean shifts were 0.32 V off, where 0.25 was allowed and predicting no change gives 0.44. That supports a large change's direction, and not its size. The other quantities are unchecked. Measured with Al alone, in other stacks: +40 mV for each 10¹⁴/cm² (Suarez-Segovia et al., IEEE Electron Device Letters), and +0.12 V for 0.56 nm of its oxide (Zheng et al., IEEE Transactions on Electron Devices, 2022). No measured shift was compared for Ho.", "limits": "There is no silicon channel, gate metal or fixed charge, and the layer was put at the interface by hand. The potentials have no explicit long-range electrostatics. PET-MAD's energies favour large dipoles more than r²SCAN's do, so it probably exaggerates differences between layers. The slab's free faces can set its gap. The melt's height is fixed by an assumed volume for each oxide, which the added thickness mostly repeats.", "note": "This is one small glass. Its step scatters from glass to glass by 0.6 to 1.2 V, depending on the layer, so only the mean of many is a prediction. A state's shares are as our DFT code divides it among the atoms, and another division would give other shares.", "caution": "Some of these results are doubtful; see the notes after them.", "zero_of_the_shifts": "The blank only adds HfO₂ to HfO₂, which should shift nothing, yet its vacuum step lies 0.26 ± 0.05 V from that of the stack with no layer, for an unknown cause. So the zero of these shifts is unsure by about that much, and those from the blank were mostly more negative than the measured ones.", "threshold_shift_of_all_cells_V": {"mean": 0.084, "standard_error": 0.072, "cells": 127, "mean_from_the_stack_with_no_layer": 0.348}, "r2SCAN": {"vacuum_step_hafnia_less_silica_eV": -2.084, "slab_gap_eV": 3.758, "highest_filled_state_shares": {"O": 0.95, "Si": 0.03, "Hf": 0.0, "Al": 0.02, "Ho": 0.0}, "lowest_empty_state_shares": {"O": 0.39, "Si": 0.0, "Hf": 0.6, "Al": 0.0, "Ho": 0.0}, "threshold_shift_V": 0.499, "largest_force_left_eV_per_angstrom": 0.049, "dopants": {"Al": {"effective_coordination_number": 4.17, "oxygen_bond_angstrom": 1.799, "share_of_its_oxygens_on_Si": 0.59, "share_of_its_oxygens_on_Hf": 0.41}, "Ho": {"effective_coordination_number": 4.63, "oxygen_bond_angstrom": 2.252, "share_of_its_oxygens_on_Si": 0.33, "share_of_its_oxygens_on_Hf": 0.56}}, "Si_O_Si_bridges": 40, "oxygens_on_one_Si": 16, "O_O_bonds": 0}, "structure_from_the_learned_potentials": {"cell_angstrom": [10.5, 10.5, 29.0], "elements": "O O Si O O O O Si O O O Si O O O Si O Si Si O O O O O O O Si O Si Si O O O Si O O Si O Si O Si O O O O Si O O Si O Si O O O O Si O O Si O O Si Si O O Si Si O Si Si O O O Hf O Hf O Hf Hf Hf Hf Hf O O O O O Hf O O O O O O O Hf O Hf O Hf O Hf O O Hf O Hf O Hf O O O Hf O O O O Hf O O O O O Hf O Hf Hf O O O Hf O Hf O O O O Hf O Hf O O O O O Al O Ho O Al O Al O O Al O Al O O O Al O O Ho", "tags": "01110110011110011111010011011001010100000110011000001100011110110000110111122212122222121112121122212221112212111122212212121121121111112222212111111111111111111111", "positions_angstrom": [[8.967, 6.445, 8.412], [1.08, 8.107, 11.17], [0.332, 4.298, 11.391], [5.03, 6.825, 9.919], [9.405, 0.626, 8.298], [8.707, 6.92, 13.137], [9.503, 4.87, 10.587], [9.169, 3.607, 6.543], [5.308, 5.463, 5.584], [6.418, 5.11, 15.172], [7.665, 9.222, 12.629], [7.642, 7.622, 12.192], [5.106, 9.182, 11.022], [7.286, 8.563, 8.176], [1.901, 3.538, 7.825], [1.531, 9.636, 11.18], [8.357, 0.202, 10.534], [2.046, 4.358, 9.198], [9.654, 10.321, 9.643], [2.84, 9.814, 10.113], [4.008, 9.13, 7.665], [3.632, 4.708, 9.381], [6.119, 5.39, 8.017], [0.86, 5.498, 9.085], [5.226, 0.468, 14.733], [8.357, 1.157, 13.052], [3.455, 10.267, 8.66], [7.938, 3.731, 13.56], [4.35, 9.84, 15.611], [6.698, 5.622, 6.465], [3.082, 10.198, 5.503], [0.462, 0.158, 10.485], [2.336, 0.606, 7.836], [7.669, 0.158, 11.959], [7.866, 4.524, 6.118], [1.754, 10.1, 12.708], [9.377, 0.523, 6.671], [7.292, 7.122, 6.109], [1.704, 3.716, 6.222], [3.676, 7.601, 5.369], [1.979, 0.696, 6.242], [2.764, 10.319, 15.37], [6.084, 7.149, 12.356], [3.804, 6.419, 7.549], [4.608, 0.813, 9.183], [6.661, 3.65, 14.591], [6.183, 0.843, 11.751], [8.884, 2.026, 6.219], [8.414, 7.812, 9.086], [9.402, 3.874, 8.128], [4.685, 5.792, 8.74], [0.396, 0.261, 6.094], [1.495, 3.56, 10.49], [5.481, 2.964, 13.763], [2.661, 4.949, 5.659], [9.754, 5.168, 9.033], [0.123, 4.007, 5.861], [1.014, 5.404, 12.313], [9.028, 2.64, 13.14], [3.482, 7.181, 12.073], [7.896, 7.535, 10.583], [7.172, 8.71, 6.542], [0.582, 3.157, 15.318], [3.868, 1.059, 11.946], [8.358, 9.813, 6.173], [4.127, 9.036, 6.048], [3.829, 6.07, 5.966], [2.122, 2.226, 5.666], [4.845, 7.573, 11.362], [4.734, 0.266, 10.835], [5.762, 9.239, 5.876], [9.692, 8.78, 9.186], [9.458, 9.925, 17.792], [7.409, 3.555, 18.107], [10.45, 2.431, 16.657], [3.846, 9.441, 22.096], [0.344, 5.56, 23.576], [2.093, 1.604, 23.199], [5.36, 6.651, 15.849], [7.341, 4.197, 22.106], [5.588, 6.088, 19.449], [2.094, 6.856, 23.204], [9.084, 5.607, 21.624], [7.346, 8.004, 23.631], [9.082, 0.356, 21.613], [0.344, 8.002, 23.627], [3.824, 9.686, 19.979], [0.343, 4.194, 22.101], [4.311, 2.271, 16.46], [10.379, 9.541, 15.125], [7.364, 4.442, 19.913], [5.596, 8.326, 21.815], [3.78, 6.941, 19.472], [2.093, 5.606, 21.621], [0.339, 9.652, 19.988], [0.482, 8.475, 18.092], [7.341, 2.752, 23.629], [7.343, 9.443, 22.096], [9.09, 3.08, 21.812], [9.129, 6.029, 19.473], [9.093, 8.326, 21.812], [0.342, 9.442, 22.098], [7.338, 0.31, 23.57], [8.758, 2.132, 18.601], [7.502, 8.504, 17.545], [0.447, 1.668, 19.743], [9.089, 1.606, 23.198], [5.592, 3.08, 21.815], [2.153, 0.48, 19.463], [5.595, 5.608, 21.622], [3.907, 1.687, 19.676], [2.011, 4.632, 17.892], [0.301, 3.189, 18.473], [2.2, 2.04, 17.891], [3.845, 0.307, 23.569], [2.095, 3.077, 21.81], [0.344, 2.75, 23.622], [9.223, 0.429, 19.537], [5.591, 0.357, 21.611], [3.844, 8.001, 23.626], [9.164, 4.626, 17.967], [2.094, 8.327, 21.812], [9.165, 7.416, 17.896], [5.595, 6.856, 23.209], [5.773, 7.36, 17.69], [4.036, 3.163, 18.31], [5.591, 1.602, 23.199], [7.367, 7.059, 19.626], [5.581, 4.617, 17.981], [0.335, 0.309, 23.569], [5.374, 0.283, 19.461], [1.894, 9.85, 17.899], [2.205, 5.831, 19.596], [5.999, 1.972, 18.316], [0.328, 4.508, 20.016], [7.076, 2.652, 15.929], [7.34, 5.56, 23.586], [9.092, 6.857, 23.208], [3.84, 2.749, 23.628], [3.844, 4.193, 22.103], [2.091, 0.354, 21.616], [1.104, 7.151, 16.73], [3.843, 5.559, 23.578], [3.8, 4.4, 19.966], [10.103, 3.008, 12.057], [5.894, 1.254, 16.475], [1.313, 7.65, 13.97], [9.756, 7.247, 14.94], [7.598, 7.747, 15.79], [2.732, 1.497, 16.213], [1.992, 2.494, 15.022], [1.445, 9.4, 14.261], [7.229, 10.487, 16.667], [0.545, 7.011, 19.539], [1.936, 5.664, 16.326], [3.618, 5.82, 15.982], [1.751, 7.004, 12.357], [7.298, 10.004, 19.725], [0.648, 4.77, 15.409], [4.63, 8.369, 15.137], [5.042, 1.419, 13.186], [9.944, 2.386, 14.439], [4.76, 10.316, 17.156], [9.136, 0.651, 15.879]]}, "structure_after_r2SCAN": {"cell_angstrom": [10.5, 10.5, 29.0], "elements": "O O Si O O O O Si O O O Si O O O Si O Si Si O O O O O O O Si O Si Si O O O Si O O Si O Si O Si O O O O Si O O Si O Si O O O O Si O O Si O O Si Si O O Si Si O Si Si O O O Hf O Hf O Hf Hf Hf Hf Hf O O O O O Hf O O O O O O O Hf O Hf O Hf O Hf O O Hf O Hf O Hf O O O Hf O O O O Hf O O O O O Hf O Hf Hf O O O Hf O Hf O O O O Hf O Hf O O O O O Al O Ho O Al O Al O O Al O Al O O O Al O O Ho", "tags": "01110110011110011111010011011001010100000110011000001100011110110000110111122212122222121112121122212221112212111122212212121121121111112222212111111111111111111111", "positions_angstrom": [[8.967, 6.445, 8.412], [1.104, 8.054, 11.126], [0.322, 4.242, 11.355], [5.041, 6.829, 9.909], [9.405, 0.626, 8.298], [8.739, 6.862, 13.068], [9.496, 4.857, 10.582], [9.169, 3.607, 6.543], [5.308, 5.463, 5.584], [6.515, 5.076, 15.077], [7.637, 9.172, 12.634], [7.639, 7.578, 12.177], [5.079, 9.152, 11.07], [7.286, 8.563, 8.176], [1.901, 3.538, 7.825], [1.532, 9.59, 11.153], [8.346, 0.137, 10.523], [2.05, 4.36, 9.188], [9.653, 10.3, 9.627], [2.858, 9.804, 10.115], [4.008, 9.13, 7.665], [3.631, 4.714, 9.387], [6.119, 5.39, 8.017], [0.86, 5.498, 9.085], [5.269, 0.421, 14.634], [8.345, 1.082, 13.032], [3.455, 10.267, 8.66], [7.951, 3.673, 13.432], [4.41, 9.776, 15.5], [6.698, 5.622, 6.465], [3.082, 10.198, 5.503], [0.461, 0.12, 10.48], [2.336, 0.606, 7.836], [7.635, 0.094, 11.933], [7.866, 4.524, 6.118], [1.767, 10.043, 12.679], [9.377, 0.523, 6.671], [7.292, 7.122, 6.109], [1.704, 3.716, 6.222], [3.676, 7.601, 5.369], [1.979, 0.696, 6.242], [2.822, 10.236, 15.281], [6.088, 7.086, 12.357], [3.804, 6.419, 7.549], [4.608, 0.813, 9.183], [6.695, 3.611, 14.482], [6.166, 0.802, 11.717], [8.884, 2.026, 6.219], [8.414, 7.812, 9.086], [9.402, 3.874, 8.128], [4.685, 5.792, 8.74], [0.396, 0.261, 6.094], [1.503, 3.536, 10.462], [5.479, 2.954, 13.691], [2.661, 4.949, 5.659], [9.754, 5.168, 9.033], [0.123, 4.007, 5.861], [0.994, 5.331, 12.308], [9.027, 2.566, 13.032], [3.486, 7.105, 12.063], [7.877, 7.54, 10.571], [7.172, 8.71, 6.542], [0.598, 3.073, 15.21], [3.844, 1.053, 11.921], [8.358, 9.813, 6.173], [4.127, 9.036, 6.048], [3.829, 6.07, 5.966], [2.122, 2.226, 5.666], [4.846, 7.532, 11.364], [4.694, 0.23, 10.82], [5.762, 9.239, 5.876], [9.705, 8.762, 9.17], [9.478, 9.891, 17.634], [7.443, 3.503, 17.935], [10.447, 2.329, 16.538], [3.871, 9.388, 21.934], [0.37, 5.507, 23.414], [2.118, 1.552, 23.037], [5.371, 6.577, 15.693], [7.366, 4.144, 21.944], [5.64, 6.019, 19.288], [2.119, 6.804, 23.042], [9.109, 5.554, 21.462], [7.371, 7.952, 23.468], [9.107, 0.303, 21.45], [0.369, 7.95, 23.464], [3.845, 9.627, 19.823], [0.369, 4.141, 21.939], [4.328, 2.157, 16.35], [10.437, 9.444, 15.071], [7.372, 4.396, 19.754], [5.622, 8.274, 21.653], [3.827, 6.872, 19.299], [2.118, 5.553, 21.458], [0.363, 9.592, 19.826], [0.507, 8.433, 17.94], [7.366, 2.699, 23.466], [7.368, 9.39, 21.934], [9.115, 3.028, 21.65], [9.162, 5.983, 19.311], [9.118, 8.274, 21.65], [0.368, 9.389, 21.935], [7.363, 0.257, 23.408], [8.776, 2.112, 18.52], [7.543, 8.476, 17.373], [0.466, 1.605, 19.602], [9.114, 1.553, 23.036], [5.617, 3.027, 21.652], [2.175, 0.429, 19.312], [5.62, 5.556, 21.46], [3.941, 1.613, 19.519], [2.043, 4.567, 17.746], [0.313, 3.124, 18.341], [2.213, 1.998, 17.768], [3.87, 0.254, 23.407], [2.12, 3.024, 21.647], [0.369, 2.697, 23.459], [9.243, 0.377, 19.374], [5.616, 0.304, 21.448], [3.869, 7.948, 23.464], [9.18, 4.59, 17.799], [2.119, 8.274, 21.65], [9.197, 7.375, 17.748], [5.62, 6.803, 23.046], [5.843, 7.273, 17.514], [4.072, 3.101, 18.172], [5.617, 1.55, 23.037], [7.401, 6.999, 19.496], [5.602, 4.547, 17.825], [0.361, 0.256, 23.406], [5.397, 0.204, 19.275], [1.913, 9.825, 17.734], [2.24, 5.786, 19.429], [6.041, 1.915, 18.183], [0.348, 4.46, 19.861], [7.1, 2.618, 15.81], [7.366, 5.507, 23.424], [9.118, 6.804, 23.046], [3.866, 2.696, 23.466], [3.869, 4.14, 21.941], [2.116, 0.301, 21.454], [1.167, 7.075, 16.637], [3.869, 5.506, 23.416], [3.813, 4.335, 19.82], [10.083, 2.905, 11.926], [5.941, 1.202, 16.347], [1.338, 7.568, 13.915], [9.79, 7.187, 14.844], [7.692, 7.763, 15.625], [2.738, 1.406, 16.113], [1.993, 2.384, 14.917], [1.499, 9.305, 14.21], [7.287, 10.472, 16.516], [0.582, 6.966, 19.395], [1.968, 5.589, 16.191], [3.65, 5.731, 15.826], [1.755, 6.925, 12.299], [7.326, 9.942, 19.574], [0.673, 4.682, 15.312], [4.681, 8.314, 14.998], [5.035, 1.413, 13.123], [9.954, 2.336, 14.322], [4.848, 10.213, 17.053], [9.176, 0.565, 15.694]]}, "notes_on_the_results": {"known_limit": "Where our DFT code holds a lanthanide's 4f shell in the core, it uses pslibrary's PAW files with an added f projector. That projector was set by agreement with VASP, so a repeat in VASP isn't wholly independent. "}, "run_times": ["melt and quench of 2 cells with the learned potential PET-MAD, 64 runs (164 atoms): 3,241 to 6,886 s each on 4 vCPUs (AMD EPYC, Intel Xeon).", "r²SCAN relaxation in our DFT code, 128 runs (164 atoms): 120 to 968 s each on 16 vCPUs (AMD EPYC, Intel Xeon).", "HSE06 single point in our DFT code, 4 runs (164 atoms): 566 to 756 s each on 16 vCPUs (AMD EPYC, Intel Xeon)."]}